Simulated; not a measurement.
{"material": "Ho on AlN(0001)", "family": "contacts to nitride semiconductors", "design": {"semiconductor": "AlN", "face": "(0001)", "contact": "Ho"}, "name": "Ho on AlN(0001)", "semiconductor": "AlN", "semiconductor_face": "(0001)", "contact": "Ho", "contact_structure": "hcp", "contact_space_group": "P6_3/mmc", "spin": "none, so any magnetic order is left out", "terminating_element": null, "segregated_element": null, "method": "Periodic cells of alternating semiconductor and contact, each with two interfaces and its own orientation of the contact, which takes the strain. The learned potential PET-MAD chose each cell's endings and arrangement. Our DFT code then relaxed all but the semiconductor's middle in r²SCAN (PAW, 480 eV). That build's own runs of the bulk crystals set its energies and levels against tables of the crystals' lattices, energies of formation and HSE06 band edges. Those tables and the comparison with measurements were made beforehand, with older builds of our DFT code. A barrier joins r²SCAN's Fermi level to the bulk's HSE06 band edges through the electrostatic potential in that middle, with spin–orbit coupling in the valence edge. It is the named face's, and the interface energy is the mean of that face's and the opposite one's. The interface energy is against the bulk semiconductor and the strained contact, whose strain energy is r²SCAN's, at the chemical potentials given, which are in the middle of any range that is left free, and against the pure element for any added atoms. What any stress in that crystal adds to their difference is taken out. The comparison with measurements doesn't test that strain energy. The interface energy with no reservoir has each cell at the potentials that favour it least, of those that the two crystals allow. A relaxation has settled once its forces are under 0.12 eV/Å and the next step promises under 0.03 eV, or once they are under 0.35 eV/Å and two steps have gained under 0.03 eV.", "check_against_measurements": {"summary": "This method failed its comparison with measurements on such contacts. Against published electron barriers of 13 contacts on GaN and AlN, it was 1.16 eV off (root mean square), though studies of n-type and p-type layers differ by more than that among themselves. Within one study, the difference between two contacts was 1.00 eV off, which is worse than the 0.42 eV of predicting none. AlGaN₂, BN, most compounds and interface energies are unchecked. That comparison came before the search was made to favour stoichiometric faces, and a rerun of most of its cases was still worse than predicting none. The calculated gaps of GaN and AlN are 3.15 and 5.61 eV, against a measured 3.43 (Liu et al., MRS Proceedings) and 6.02 (Physical Review B 82, 075208, 2010). So these values are this method's, and aren't known to be a real contact's.", "properties": {}}, "notes": ["with one cell, the barrier is that of the arrangement found, and another search could give a different one", "on this polar face the barrier is rough, as the potential's slope in the semiconductor's middle is followed in a straight line to the face", "the 4f electrons of Ho are held in the core, as for a trivalent atom", "every interface is clean and at 0 K; the search lets the outer 3 to 4 Å of each crystal mix, which for a reactive metal can take up most or all of the contact, as that may be only 11 Å thick", "the search is short and can miss the lowest arrangement, and the barriers have no image lowering or band bending", "the k-mesh is shifted to leave out the zone's centre, so states at a band's very edge aren't sampled; a negative barrier means that the Fermi level lies in the band, and its size is rough", "VASP supplied the band edges' small steps from the k-mesh to the true extrema, and the spin–orbit shift", "the learned potential was given Y in place of Ho", "in choosing the cells, any more or less N than a stoichiometric face has was priced at whichever end of the semiconductor's range of chemical potentials favours it least", "the search could add or remove outer atoms, so the element that meets the contact needn't be the one that usually ends this face"], "caution": "Some of these results are doubtful; see the notes after them.", "electron_barrier_eV": 1.46, "hole_barrier_eV": 4.14, "hse06_band_gap_eV": 5.61, "interface_energy_J_per_m2": 0.07, "interface_energy_with_no_reservoir_J_per_m2": 1.25, "values_are": "means over the cells", "cells_without_a_result": 0, "barrier_standard_error_eV": 0.27, "barrier_standard_error_is": "from the 0.27 eV by which such a contact's cells usually scatter", "chemical_potentials_against_the_elements_eV": {"Al": -1.63, "N": -1.63, "Ho": 0.0}, "cells": [{"contact_face": "(0001)", "contact_strains_percent": [-0.6, -0.6], "area_angstrom2": 33.4, "formula": "Al36Ho15N39", "electron_barrier_eV": 1.46, "hole_barrier_eV": 4.14, "interface_energy_J_per_m2": 0.07, "rough_electron_barrier_at_the_opposite_face_eV": 2.05, "k_mesh": [6, 6, 1], "largest_force_eV_per_angstrom": 0.063, "relaxation_settled": true, "thickest_mixed_layer_angstrom": 0.0, "contact_atoms": 15, "contact_atoms_over_3.6_angstrom_from_the_semiconductors": 9, "structure_from_the_learned_potential": {"lattice_angstrom": [[6.212, 0.0, 0.0], [-3.106, 5.38, 0.0], [-1.527, 0.889, 37.49]], "species": ["Ho", "Ho", "Ho", "Ho", "Ho", "Ho", "N", "N", "N", "N", "Al", "Al", "Al", "Al", "N", "N", "N", "N", "Al", "Al", "Al", "Al", "N", "N", "N", "N", "Al", "Al", "Al", "Al", "N", "N", "N", "N", "Al", "Al", "Al", "Al", "N", "N", "N", "N", "Al", "Al", "Al", "Al", "N", "N", "N", "N", "Al", "Al", "Al", "Al", "N", "N", "N", "N", "Al", "Al", "Al", "Al", "N", "N", "N", "N", "Al", "Al", "Al", "Al", "N", "N", "N", "Al", "N", "Al", "Al", "Al", "N", "N", "N", "Ho", "Ho", "Ho", "Ho", "Ho", "Ho", "Ho", "Ho", "Ho"], "cartesian_positions_angstrom": [[1.027, 1.853, -15.261], [4.086, -0.007, -15.261], [-2.043, 3.573, -15.258], [-0.019, 0.014, -12.515], [3.09, 1.804, -12.407], [-0.014, 3.592, -12.149], [-1.552, 2.685, -10.38], [1.553, 2.691, -10.38], [-0.005, 5.374, -10.38], [6.21, -0.0, -10.279], [1.567, 4.492, -9.668], [-1.573, 4.488, -9.668], [0.002, 1.775, -9.667], [3.106, 1.788, -9.623], [-1.55, 4.479, -7.793], [1.548, 4.48, -7.792], [0.0, 1.798, -7.791], [3.106, 1.792, -7.771], [3.105, 5.379, -7.174], [1.546, 2.693, -7.159], [-1.547, 2.692, -7.159], [-0.001, 5.371, -7.159], [-0.001, -0.001, -5.29], [-1.553, 2.689, -5.282], [3.105, -0.002, -5.282], [1.552, 2.689, -5.282], [1.553, 4.483, -4.669], [3.105, 1.792, -4.669], [-1.555, 4.483, -4.669], [-0.0, 1.791, -4.669], [1.553, 4.483, -2.781], [3.106, 1.793, -2.781], [-1.553, 4.483, -2.781], [0.0, 1.793, -2.781], [0.0, 0.0, -2.193], [-1.553, 2.69, -2.193], [3.106, 0.0, -2.193], [1.553, 2.69, -2.193], [0.0, 0.0, -0.294], [-1.553, 2.69, -0.294], [3.106, 0.0, -0.294], [1.553, 2.69, -0.294], [1.553, 4.483, 0.294], [3.106, 1.793, 0.294], [-1.553, 4.483, 0.294], [0.0, 1.793, 0.294], [1.553, 4.483, 2.193], [3.106, 1.793, 2.193], [-1.553, 4.483, 2.193], [0.0, 1.793, 2.193], [0.0, 0.0, 2.781], [-1.553, 2.69, 2.781], [3.106, 0.0, 2.781], [1.553, 2.69, 2.781], [0.005, -0.011, 4.707], [-1.545, 2.699, 4.708], [3.094, 0.002, 4.707], [1.553, 2.69, 4.669], [1.544, 4.471, 5.243], [3.1, 1.808, 5.243], [-1.553, 4.484, 5.288], [0.016, 1.792, 5.243], [3.106, 1.833, 7.14], [1.521, 4.464, 7.14], [0.036, 1.776, 7.14], [-1.551, 4.484, 7.331], [4.697, 2.606, 7.709], [6.122, 0.011, 7.71], [3.161, 0.076, 7.71], [1.554, 2.691, 7.802], [3.008, 5.296, 9.624], [3.084, 0.128, 9.625], [-1.428, 2.646, 9.624], [-1.551, 4.483, 9.521], [1.553, 2.691, 9.72], [0.091, 1.654, 10.354], [3.183, 1.943, 10.354], [1.389, 4.476, 10.356], [0.429, 1.06, 12.167], [3.529, 2.533, 12.166], [0.705, 4.482, 12.168], [-1.553, 4.486, 12.7], [1.554, 2.693, 13.162], [4.66, 0.9, 13.174], [2.624, 4.484, 16.426], [-0.515, 2.705, 16.43], [2.595, 0.876, 16.427], [1.569, 2.692, 19.295], [-1.538, 4.486, 19.29], [4.674, 0.899, 19.323]]}, "structure_relaxed_in_r2scan": {"lattice_angstrom": [[6.212, 0.0, 0.0], [-3.106, 5.38, 0.0], [-1.519, 0.927, 37.137]], "species": ["Ho", "Ho", "Ho", "Ho", "Ho", "Ho", "N", "N", "N", "N", "Al", "Al", "Al", "Al", "N", "N", "N", "N", "Al", "Al", "Al", "Al", "N", "N", "N", "N", "Al", "Al", "Al", "Al", "N", "N", "N", "N", "Al", "Al", "Al", "Al", "N", "N", "N", "N", "Al", "Al", "Al", "Al", "N", "N", "N", "N", "Al", "Al", "Al", "Al", "N", "N", "N", "N", "Al", "Al", "Al", "Al", "N", "N", "N", "N", "Al", "Al", "Al", "Al", "N", "N", "N", "Al", "N", "Al", "Al", "Al", "N", "N", "N", "Ho", "Ho", "Ho", "Ho", "Ho", "Ho", "Ho", "Ho", "Ho"], "cartesian_positions_angstrom": [[1.032, 1.846, -15.16], [4.082, -0.019, -15.164], [-2.037, 3.554, -15.16], [-0.006, 0.009, -12.477], [3.097, 1.803, -12.378], [-0.006, 3.591, -12.169], [-1.553, 2.685, -10.318], [1.558, 2.692, -10.318], [-0.005, 5.382, -10.318], [6.211, 0.001, -10.23], [1.561, 4.491, -9.669], [-1.565, 4.487, -9.669], [0.003, 1.783, -9.668], [3.106, 1.792, -9.603], [-1.551, 4.481, -7.759], [1.55, 4.482, -7.759], [0.001, 1.796, -7.759], [3.106, 1.793, -7.733], [3.106, 5.38, -7.182], [1.546, 2.695, -7.168], [-1.545, 2.694, -7.168], [-0.001, 5.371, -7.168], [-0.0, -0.0, -5.274], [-1.552, 2.69, -5.268], [3.106, -0.001, -5.268], [1.553, 2.69, -5.268], [1.554, 4.484, -4.683], [3.106, 1.793, -4.683], [-1.554, 4.483, -4.683], [0.0, 1.792, -4.683], [1.553, 4.483, -2.781], [3.106, 1.793, -2.781], [-1.553, 4.483, -2.781], [0.0, 1.793, -2.781], [0.0, 0.0, -2.193], [-1.553, 2.69, -2.193], [3.106, 0.0, -2.193], [1.553, 2.69, -2.193], [0.0, 0.0, -0.294], [-1.553, 2.69, -0.294], [3.106, 0.0, -0.294], [1.553, 2.69, -0.294], [1.553, 4.483, 0.294], [3.106, 1.793, 0.294], [-1.553, 4.483, 0.294], [0.0, 1.793, 0.294], [1.553, 4.483, 2.193], [3.106, 1.793, 2.193], [-1.553, 4.483, 2.193], [0.0, 1.793, 2.193], [0.0, 0.0, 2.781], [-1.553, 2.69, 2.781], [3.106, 0.0, 2.781], [1.553, 2.69, 2.781], [0.002, -0.01, 4.69], [-1.545, 2.696, 4.69], [3.097, 0.004, 4.689], [1.553, 2.69, 4.664], [1.543, 4.473, 5.258], [3.103, 1.806, 5.259], [-1.553, 4.483, 5.3], [0.013, 1.79, 5.258], [3.109, 1.829, 7.145], [1.521, 4.467, 7.144], [0.03, 1.772, 7.144], [-1.553, 4.483, 7.253], [4.698, 2.631, 7.739], [6.142, -0.004, 7.739], [3.138, 0.062, 7.739], [1.553, 2.69, 7.821], [3.009, 5.291, 9.629], [3.078, 0.128, 9.628], [-1.428, 2.65, 9.628], [-1.553, 4.483, 9.736], [1.554, 2.689, 9.724], [0.096, 1.649, 10.388], [3.183, 1.948, 10.389], [1.38, 4.472, 10.388], [0.437, 1.04, 12.172], [3.539, 2.545, 12.173], [0.684, 4.48, 12.172], [-1.552, 4.482, 12.888], [1.554, 2.689, 13.183], [4.66, 0.895, 13.2], [2.644, 4.522, 16.409], [-0.506, 2.748, 16.409], [2.606, 0.91, 16.411], [1.576, 2.725, 19.176], [-1.527, 4.516, 19.155], [4.685, 0.929, 19.228]]}}], "notes_on_the_results": {"notes": ["in cell 1 the two interfaces together hold much more N than the semiconductor's formula gives, as the search could add and remove atoms; a real contact with less N to draw on could have another barrier", "a thin film of so reactive a metal may not keep the strain whose energy is taken out of the interface energy, and that strain energy is worth under 0.01 J/m², or under 1% of a typical 1 J/m²", "the search could add or remove atoms at the chemical potentials given, as if from a reservoir, and the interface energy includes what that gained; had the two crystals been their only source, with pure elements left over, the same cells would give 1.25 J/m², or less if those elements reacted in turn", "the bulk lattices, and any relaxation that isn't's, with its printed forces, are from older builds, which hold a lanthanide's 4f shell in the core by other PAW files: pslibrary's, with an added f projector"]}, "run_times": ["structure search with the learned potential PET-MAD (90 atoms): 686 s on 16 vCPUs (AMD EPYC).", "r²SCAN relaxation in our DFT code (90 atoms): 229 s on 16 vCPUs (Intel Xeon).", "r²SCAN single point of a contact's cell in our DFT code (90 atoms): 170 s on 16 vCPUs (Intel Xeon).", "r²SCAN single point of the bulk semiconductor in our DFT code (4 atoms): 5 s on 16 vCPUs (Intel Xeon).", "r²SCAN single points of the bulk references in our DFT code, 2 runs (2 to 4 atoms): 5 to 9 s each on 8 vCPUs (AMD EPYC, Intel Xeon).", "r²SCAN single points of the bulk references in our DFT code, 2 runs (1 to 2 atoms): 4 to 7 s each on 16 vCPUs (AMD EPYC).", "r²SCAN relaxation of the bulk contact, strained and unstrained, in our DFT code (2 atoms): 27 s on 4 vCPUs (Intel Xeon)."]}